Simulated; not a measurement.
{"formula": "TiFePdGa", "space_group": "F-43m", "property": "orbital make-up of the electronic states", "method": {"name": "r²SCAN, with Löwdin's projections of the states", "program": "our DFT code", "known_error": "In our tests on 61 crystals, our DFT code and VASP agreed within 0.05 eV on a centre and 1 point on a share nine times in ten, but another choice of orbitals often changes a share by 10 to 60% of itself, and typically moves a centre by 0.1 eV, or by 0.3 for an early metal's d and 0.7 for a metal's p."}, "notes": ["Our DFT code projects the states on free atoms' orbitals, made orthogonal by Löwdin's method, and our own script averages over energy, so counts and shares are approximate.", "A shell's centre is the mean energy of the middle 80% of its filled states, over all its element's atoms, and its marks are the means around their 10% and 90% points. Its count includes its share of the bonds, so a formally empty shell has one too.", "Energies are from the Fermi level, and states are counted down to −12 eV, or −17 for Ti 3d, Ga 4s and Ga 4p. A shell may have gaps between its marks, so its centre is a mean and needn't be a level. Weight in a distant band can pull a mark far out, and the centre too.", "Densities of states are of both spins, and are converged to about 5%, except beside narrow peaks and in dips. Those at the Fermi level are averaged over about 0.1 eV, so beside a steep edge they take in its tail.", "The rest of the states lies in shells that aren't named, such as most elements' outer s, or in no orbital, as between the atoms. Most metals' empty p shells aren't projected on, so their neighbours' counts and shares take in part of that weight.", "The remaining notes are on the crystal's structure and ground state.", "r²SCAN puts the magnetic metals Cr, Fe and Co too low in energy beside many of their compounds, so one that has been made can seem unstable, most of all where that element is among its competing phases.", "r²SCAN can give a metal moments that are too large, or that the real one lacks, and can choose the wrong order."], "caution": "The crystal's structure or ground state is in some doubt; see the notes after the results.", "structure": {"cell": {"a": 6.058}, "sites": [["Ti", "4a", 0, 0, 0], ["Fe", "4c", 0.25, 0.25, 0.25], ["Pd", "4d", 0.75, 0.75, 0.75], ["Ga", "4b", 0.5, 0.5, 0.5]], "relaxed_in": "r²SCAN", "starting_structure": "a calculated one from the Open Quantum Materials Database"}, "values": {"filled_shells": {"Ti 3d": {"electrons_per_atom": 2.8, "centre_eV": -2.11, "lower_mark_eV": -5.2, "upper_mark_eV": -0.4}, "Fe 3d": {"electrons_per_atom": 6.9, "centre_eV": -1.75, "lower_mark_eV": -3.7, "upper_mark_eV": -0.5}, "Pd 4d": {"electrons_per_atom": 9.2, "centre_eV": -4.21, "lower_mark_eV": -5.4, "upper_mark_eV": -2.4}, "Ga 4s": {"electrons_per_atom": 1.2, "centre_eV": -7.33, "lower_mark_eV": -8.9, "upper_mark_eV": -2.5}, "Ga 4p": {"electrons_per_atom": 2.7, "centre_eV": -3.31, "lower_mark_eV": -5.8, "upper_mark_eV": -0.8}}, "states_at_the_fermi_level_per_eV_per_atom": 0.43, "mean_states_per_eV_per_atom_in_ranges_from_the_fermi_level": {"−1.5 to 0 eV": 0.95, "−0.3 to 0 eV": 0.61, "0 to 0.3 eV": 0.42, "0 to 1.5 eV": 0.58}, "shares_at_the_fermi_level_percent": {"Ti 3d": 36, "Fe 3d": 32, "Pd 4d": 12, "Ga 4p": 11, "Ga 4s": 1, "the rest": 8}, "states_at_the_fermi_level_per_eV_per_atom_of_its_element": {"Ti 3d": 0.61, "Fe 3d": 0.54, "Pd 4d": 0.2, "Ga 4s": 0.019, "Ga 4p": 0.19}}, "ground_state": {"method": "r²SCAN", "program": "our DFT code", "energy_above_hull_meV_per_atom": 54, "magnetic_order": "antiferromagnetic"}, "notes_on_the_results": {"notes": ["Within 1.5 eV of the Fermi level the density of states, per eV and atom and averaged over about 0.1 eV, is highest (1.50) at −0.90 eV. It stays above half of that from −1.18 to −0.33 eV. Within 1.5 eV of the Fermi level it is lowest (0.36) at +0.90 eV.", "The remaining notes are on the crystal's structure and ground state.", "In its magnetic order, a distortion strains the crystal by up to 0.3%, which is averaged out in the structure that is given."]}, "run_times": {"this_property": ["Our DFT code, r²SCAN single point with density of states (8 atoms, 384 k-points, 2,475-point k-mesh for the density of states, spin-polarised): 89 s on 16 vCPUs (Intel Xeon)."]}}